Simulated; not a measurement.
{"formula": "SrPtIn", "space_group": "Pnma", "property": "dilute substitutional solute", "of": {"solute": "Au"}, "method": {"name": "r²SCAN supercell, relaxed in a fixed cell and corrected for its strain", "program": "dft", "known_error": "In pure non-magnetic metals, plain r²SCAN missed 22 measured heats of solution by 0.13 eV on average and up to 0.5, 32 changes of volume by 0.6 Å³ and up to 3.8, with transition metals' the worst, and 18 bindings with a vacancy by 0.07 eV and up to 0.2, and all three heats at saturation were 0.3 to 0.7 eV too high; no compound was checked."}, "notes": ["One atom of Au took the place of one of Pt or In or Sr in a supercell of 48 atoms that repeats every 11.4 Å, and the atoms were relaxed in the fixed cell. Each of three unlike sites was calculated.", "The values leave out spin–orbit coupling."], "values": {"replaces": "Pt", "heat_of_solution_from_its_element_eV": -1.06, "chemical_potential_of_the_replaced_atom_for_that_heat_from_its_element_eV": -1.48, "heat_of_solution_at_saturation_eV": 0.0, "change_of_volume_Å3_per_solute_atom": 4.9}, "structure": {"cell": {"a": 7.623, "b": 4.53, "c": 8.514}, "sites": [["Sr", "4c", 0.0304, 0.25, 0.1786], ["Pt", "4c", 0.2784, 0.25, 0.8795], ["In", "4c", 0.1463, 0.25, 0.5654]], "relaxed_in": "r²SCAN", "starting_structure": "a calculated one from the Materials Project"}, "ground_state": {"method": "r²SCAN", "program": "dft", "energy_above_hull_meV_per_atom": 0, "magnetic_order": "none"}, "notes_on_the_results": {"notes": ["Its heat of solution on Pt is −1.06 eV, counted from fcc Au (space group Fm-3m), so dissolving it gives off heat. That is for the growth of the host that favours the solute most, with a chemical potential, counted from the element at 0 K, of −1.48 eV for Pt, in equilibrium with solid Sr₂Pt₂In from the Materials Project and solid SrIn₂ from the Materials Project. The heat would be −0.34 eV on In and 0.67 eV on Sr, in the growth that favours each. So those differences needn't be site preferences. The Au prefers the site of Pt to that of In by 0.73 eV where the host is grown poorest in Pt or In, and the site of Pt to that of In by 0.14 eV where it is poorest in Sr. At saturation the heat on Pt is 0.00 eV, with chemical potentials, counted from the elements at 0 K, of −0.70 eV for Au and −1.11 eV for Pt, in equilibrium with solid SrAuIn from the Materials Project. With little or no cost even then, it may dissolve far beyond the dilute limit, or form a compound that isn't listed.", "With the Au on Pt, relaxing moves the nearest atoms: 4 In by 0.07 Å outwards; 5 Sr by 0.03 Å outwards on average. The Au stays on the site, and as nearest neighbours has 4 In at 2.89 to 2.92 Å and 5 Sr at 3.21 to 3.32 Å. By the cell's stress and the host's bulk modulus, each atom of Au would swell the crystal by 4.9 Å³, or 20% of a mean atom's volume. This state has no moments, and no run started with one on the solute.", "On In the Au would change the volume by −3.8 Å³, and has 4 Pt at 2.90 to 3.00 Å, 6 Sr at 3.30 to 3.45 Å and 2 In at 3.48 Å. On Sr it would change the volume by −13.3 Å³, ends 0.63 Å off the site, and has 3 Pt at 2.94 to 3.05 Å, 3 In at 3.01 to 3.46 Å and 2 Sr at 3.31 Å.", "No site between the atoms was calculated. Each cell was relaxed again after the Au had been pushed 0.3 Å off its place, so that no symmetry could hold it. That gained no more than 0.02 eV. A lower form may still have been missed. Zero-point motion and the entropy of vibrations are left out."]}, "run_times": {"this_property": ["Choice of a supercell: 3 s on 16 vCPUs (Intel Xeon).", "r²SCAN single point, 9 runs: from 13 s (12 atoms, 500 k-points) to 2.6 min (48 atoms, 5×5×5 k-mesh) on 16 vCPUs (AMD EPYC), summing to 11 min.", "r²SCAN relaxation in a fixed cell, 9 runs (48 atoms, 16 k-points): from 38 s (4 steps) to 73 s (5 steps) on 16 vCPUs (AMD EPYC), summing to 8.2 min.", "Together these used 5.2 vCPU-hours.", "Its runs, timed or not, include those on the perfect crystal, but not any shared ones behind its elements' energies and its competing phases."]}}